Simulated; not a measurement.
{"property": "formation energy and charge levels of a defect in a 2D semiconductor or insulator", "host": "monolayer phosphorene (black phosphorus)", "formula": "P", "defect": "an adatom of In", "symbol": "In_ad", "series": ["Adatoms on monolayer phosphorene, with what is put in changing", "Monolayers with In as an adatom, with the host changing"], "method": "Plane-wave PAW DFT in our DFT code, on a free-standing monolayer that repeats only in its plane, with no symmetry and no vibrations. r²SCAN+rVV10 made 81 rough relaxations in a cell of 48 sites at one k-point, from different sites, remade bonds, random moves and net spins, and from the lowest neutral shapes among 120 relaxations in the learned potential PET-MAD and in another. r²SCAN+rVV10 relaxed the lowest few at each charge in the main cell of 144 sites at Γ, and HSE06, which has no dispersion here, relaxed the lowest few of those, and each charge's shape at the next. r²SCAN+rVV10 also tried HSE06's lowest. rev-vdW-DF2 relaxed only r²SCAN+rVV10's lowest, or failing that HSE06's. Each of these three functionals has its own lattice, which is held. Forces were brought under 0.025 eV/Å. The charges from −2 to +2 were tried. The screened hybrid is a single point on HSE06's structure. It is r²SCAN with a share of exact exchange that follows the sheet's calculated screening, from 7% at short range to 100% at long range. Spin–orbit coupling is only in the values that name it, which are single points with any moment along the normal. Each listed charge's lowest state in the main cell was tested by our DFT code's search for lower electronic states. A charged cell is corrected to a lone defect by our own form of the dielectric-slab correction (after Komsa and others, Phys. Rev. X 4, 031044), with r²SCAN+rVV10's static polarisabilities and the far atoms' potentials.", "lab_check_and_known_error": "This kind missed its lab check for levels, sites and ionisation energies, and passed it for the type of doping. The levels were measured by tunnelling in Mo and W dichalcogenides on substrates, while these sheets are free, and are themselves uncertain by 0.1 to 0.35 eV. With spin–orbit shifts added, HSE06's one-electron levels missed 21 measured depths by 0.30 eV on average (14% of the gap, against a mark of 10%), mostly by being shallower, and ordered 87% of clearly different pairs rightly. Its charge transition levels missed 12 by 0.29 eV (15%), the screened hybrid's by 0.27 (14%), and both ordered only 55% rightly. HSE06 had the measured type of doping in 24 of 26 cases, and the site, shape or spin in 10 of 14, some of them measured on thicker crystals, and two hosts' ionisation energies missed by 3% on average. Before doubtful measurements were set aside those were 25 of 29, 10 of 15 and, for three hosts, 6%. No formation energy was checked against a measurement. In r²SCAN+rVV10, and mostly in Mo and W dichalcogenides, a cell about twice as large moved formation energies and levels by 0.02 eV on average (under 1% of the mean energy or gap), though a shallow carrier's can move by 0.2. In that functional VASP repeated 49 formation energies to 0.02 eV on average (0.7% of their mean size), and 99 levels to under 0.01 eV (0.3% of the gap). In 59 cases from across this kind, a search with three times the starts found an HSE06 state that was over 0.1 eV lower (4% of a typical gap) at 10 of 195 charges, by up to 0.85 eV, though at none in a Mo or W dichalcogenide.", "definitions": "A defect counts as named while its guests stay near their sites and no other atom leaves its own by most of a bond. Other defects of the same atoms, such as swaps, weren't searched in full. Charge transition levels are thermodynamic, between the lowest shapes and spins found at each charge, and include the weakly screened energy of charging a sheet in vacuum. Of the band gaps, only the screened hybrid's and G₀W₀'s have that energy too, so a level just beyond another method's edge (a negative depth) can be inside a free sheet's gap. The screened hybrid's depths can be a few tenths of an eV too large, as its gap is mostly wider than G₀W₀'s and lacks spin–orbit coupling. A substrate or a dielectric would narrow the gap, and make donors and acceptors shallower. A carrier spreads over the cell if its mean weight on the outer half of the atoms is over 60% of that on all. A charge that is only such a carrier isn't counted, and a method that doesn't hold a charge has no value for its levels. A defect that is positive at mid-gap acts as a donor, and one that is negative as an acceptor, while a neutral one may still be a deep trap. There two charges are given where a level lies within 0.1 eV, and a neutral defect's spread carrier counts as given up. The screening length is 2π times the in-plane polarisability. One-electron levels are Kohn–Sham eigenvalues above that method's valence band, aligned by the far atoms with no charge correction. They're among the ten bands on either side of the last filled one, less those that spread over the cell. Without spin or spin–orbit coupling each holds two electrons. HSE06's solid reservoirs have r²SCAN+rVV10's cells, which are scaled to its own minimum unless they hold layers, chains or molecules. In a limit that is rich in one of the host's elements, the monolayer sets the other's, and no further compound is considered. A method in which the monolayer is unstable against its elements has no such limits. Heights count from the bent sheet, and nearest atoms are in Å from the defect's middle, with z along the normal. Moments are Hirshfeld's. A small v is a vacancy.", "notes": ["At the charge +2, r²SCAN+rVV10 didn't hold a further hole at the defect.", "At the charge -2, r²SCAN+rVV10 didn't hold a further electron at the defect."], "host_values": {"lattice_constants_Å": {"HSE06": [3.284, 4.583], "r²SCAN+rVV10": [3.288, 4.587], "rev-vdW-DF2": [3.309, 4.541]}, "bonds_in_HSE06_Å": {"P–P": [2.2, 2.23]}, "band_gap_eV": {"HSE06": 1.6, "screened hybrid": 2.15, "r²SCAN+rVV10": 1.03, "rev-vdW-DF2": 0.78, "r²SCAN+rVV10 with spin–orbit coupling": 1.03, "G₀W₀ from r²SCAN, on HSE06's structure": 2.18}, "valence_band_from_the_vacuum_eV": {"HSE06": -5.46, "screened hybrid": -5.76, "r²SCAN+rVV10": -5.2, "rev-vdW-DF2": -5.16, "r²SCAN+rVV10 with spin–orbit coupling": -5.2}, "static_screening_length_in_r²SCAN+rVV10_Å": 32.4}, "formation_energy_when_neutral_eV": {"caution": "Some of these results are doubtful; see the notes after them.", "from solid In (I4/mmm)": {"HSE06": 1.03, "r²SCAN+rVV10": 0.83, "rev-vdW-DF2": 0.53}, "notes_on_the_results": {"caution": ["The defect overlaps its images, so this value depends on the cell's size. In r²SCAN+rVV10 it moves by +0.24 eV from Γ to the zone's boundary. In r²SCAN+rVV10 and rev-vdW-DF2 a carrier spreads over the cell, unlike in HSE06."]}}, "energy_released_as_the_free_neutral_atom_joins_the_sheet_eV": {"HSE06": 1.28, "r²SCAN+rVV10": 1.82, "rev-vdW-DF2": 1.89}, "charge_with_the_Fermi_level_at_mid_gap": {"HSE06": "+1", "screened hybrid": "+1", "r²SCAN+rVV10": "+1", "rev-vdW-DF2": "+1"}, "charges_stable_within_the_gap": {"HSE06": [1, 0], "screened hybrid": [1, 0]}, "charge_transition_levels": [{"transition": "(+1/0)", "caution": "Some of these results are doubtful; see the notes after them.", "from_the_vacuum_eV": {"HSE06": -4.35, "screened hybrid": -4.46, "r²SCAN+rVV10": -4.61, "rev-vdW-DF2": -4.78, "r²SCAN+rVV10 with spin–orbit coupling": -4.61}, "above_the_valence_band_eV": {"HSE06": 1.11, "screened hybrid": 1.3, "r²SCAN+rVV10": 0.59, "rev-vdW-DF2": 0.37, "r²SCAN+rVV10 with spin–orbit coupling": 0.59}, "below_the_conduction_band_eV": {"HSE06": 0.49, "screened hybrid": 0.85, "r²SCAN+rVV10": 0.44, "rev-vdW-DF2": 0.41, "r²SCAN+rVV10 with spin–orbit coupling": 0.44}, "notes_on_the_results": {"caution": ["The defect overlaps its images, so this value depends on the cell's size. In r²SCAN+rVV10 it moves by +0.24 eV from Γ to the zone's boundary. In r²SCAN+rVV10, rev-vdW-DF2 and r²SCAN+rVV10 with spin–orbit coupling a carrier spreads over the cell, unlike in HSE06."]}}, {"transition": "(0/-1)", "caution": "Some of these results are doubtful; see the notes after them.", "from_the_vacuum_eV": {"HSE06": -3.46, "screened hybrid": -3.43}, "above_the_valence_band_eV": {"HSE06": 2.0, "screened hybrid": 2.33}, "below_the_conduction_band_eV": {"HSE06": -0.4, "screened hybrid": -0.17}, "notes_on_the_results": {"caution": ["The defect overlaps its images, so this value depends on the cell's size."]}}], "agreement_of_the_methods": "HSE06, r²SCAN+rVV10 and rev-vdW-DF2 agree on the sign of the formation energy from the elements, and span 0.50 eV, or 49% of the largest. HSE06, screened hybrid, r²SCAN+rVV10 and rev-vdW-DF2 agree on its charge at mid-gap. From the vacuum, the 4 functionals' (+1/0) levels span 0.43 eV, or 27% of HSE06's gap. From the vacuum, the 2 functionals' (0/-1) levels span 0.03 eV, or 2% of HSE06's gap.", "states": [{"charge": 1, "method": "HSE06", "net_spin_μB": 0, "structure": "One In lies 2.20 Å beyond the sheet's outer plane of atoms, in a hollow, with 3 P at 2.92 and 3.05 (×2) Å. The sheet bends by 0.2 Å across the cell.", "Bader_charges_e": ["In +0.65"], "one_electron_levels_in_the_gap_eV": {"HSE06": ["1.57 (×2): empty, 92% on P, 8% on In"], "r²SCAN+rVV10 with spin–orbit coupling": []}, "charge_correction_eV": 0.66, "nearest_atoms": ["In 0.00 0.00 3.07", "P 0.00 1.86 0.82", "P -1.60 -1.29 0.82", "P 1.61 -1.29 0.82", "P 0.00 -2.79 0.83"]}, {"charge": 0, "method": "HSE06", "net_spin_μB": 1, "structure": "One In lies 2.15 Å beyond the sheet's outer plane of atoms, in a hollow, with 3 P at 2.89 and 3.00 (×2) Å.", "Bader_charges_e": ["In +0.61"], "one_electron_levels_in_the_gap_eV": {"HSE06": ["1.38: up, filled, 99% on P"], "r²SCAN+rVV10 with spin–orbit coupling": []}, "nearest_atoms": ["In 0.00 0.00 3.10", "P 0.01 1.88 0.90", "P -1.58 -1.30 0.91", "P 1.60 -1.30 0.92", "P 0.01 -2.82 0.91"]}, {"charge": -1, "method": "HSE06", "net_spin_μB": 0, "structure": "One In lies 2.06 Å beyond the sheet's outer plane of atoms, in a hollow, with 3 P at 2.80 and 2.85 (×2) Å. Of the host's atoms, these have drawn apart: P–P from 2.20 to 2.85 Å.", "Bader_charges_e": ["In +0.48"], "one_electron_levels_in_the_gap_eV": {"HSE06": ["1.07: filled, 93% on P, 7% on In"]}, "charge_correction_eV": 0.59, "nearest_atoms": ["In 0.00 0.00 3.12", "P 0.29 1.68 0.91", "P 1.87 -1.18 1.32", "P -1.19 -1.50 1.01", "P 0.51 -2.91 1.17"]}], "run_times": ["r²SCAN+rVV10 single point in our DFT code (48 atoms): 12 s on 4 vCPUs (AMD EPYC).", "r²SCAN+rVV10 rough relaxations of the search, up to eight in turn, in our DFT code, 15 runs (49 atoms): 47 to 2,650 s each on 4 vCPUs (AMD EPYC, Intel Xeon).", "relaxations with a learned potential, and not DFT (49 atoms): 8 s on one shared H100.", "relaxations with the learned potential PET-MAD, and not DFT (49 atoms): 157 s on 16 vCPUs (AMD EPYC).", "r²SCAN+rVV10 single point in our DFT code, 4 runs (144 to 145 atoms): 32 to 64 s each on 16 vCPUs (AMD EPYC).", "r²SCAN+rVV10 relaxation in our DFT code, 11 runs (145 atoms): 81 to 965 s each on 16 vCPUs (AMD EPYC, Intel Xeon).", "HSE06 single point in our DFT code (144 atoms): 13 s on one H200.", "HSE06 relaxation in our DFT code, 2 runs (145 atoms): 14 to 17 s each on one H200.", "HSE06 relaxation in our DFT code, 2 runs (145 atoms): 21 to 28 s each on one H100.", "HSE06 search for a lower electronic state in our DFT code (145 atoms): 33 s on one H200.", "r²SCAN+rVV10 search for a lower electronic state in our DFT code, 2 runs (145 atoms): 74 to 244 s each on 16 vCPUs (AMD EPYC, Intel Xeon).", "screened hybrid single point in our DFT code (144 atoms): 35 s on one H200.", "screened hybrid single point with a search for a lower electronic state in our DFT code (145 atoms): 31 s on one H200.", "rev-vdW-DF2 single point in our DFT code (144 atoms): 20 s on 16 vCPUs (AMD EPYC).", "rev-vdW-DF2 relaxation with a search for a lower electronic state in our DFT code, 3 runs (145 atoms): 109 to 220 s each on 16 vCPUs (Intel Xeon).", "r²SCAN+rVV10 spin–orbit single point in our DFT code (144 atoms): 10 s on one H100.", "r²SCAN+rVV10 spin–orbit single point with a search for a lower electronic state in our DFT code, 2 runs (145 atoms): 11 to 23 s each on one H200.", "HSE06 search for a lower electronic state in our DFT code, 2 runs (145 atoms): 26 to 35 s each on one H100.", "screened hybrid single point with a search for a lower electronic state in our DFT code, 2 runs (145 atoms): 45 to 96 s each on one H100."]}